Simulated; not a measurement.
{"formula": "Sr2TmSbO6", "space_group": "P2_1/c", "property": "dielectric response", "method": {"name": "r²SCAN perturbation theory, at 0 K", "program": "our DFT code", "known_error": "In our tests against measurements, in r²SCAN, electronic permittivities of main-group and closed-shell compounds were typically 4% too high (65 crystals), and static ones under 20 were 4% off (85, mostly measured at room temperature); in oxides with 4f in the core, three electronic ones were within 7% and four static ones under 30 were 1 to 22% off."}, "notes": ["The indices and the reflectance, at normal incidence, hold well below the gap and above the vibrations, and the polarisability is by Clausius and Mossotti's relation. A single permittivity is a mean over directions, and the single index and the reflectance follow from the mean electronic permittivity. The principal indices are listed lowest first, and the birefringence is their spread.", "Tensors have x along a and y in the plane of a and b, and a Born tensor is that of the atom at its site's listed position, with a row for each direction of the field. An element's sites are numbered in the structure's order.", "The listed frequencies are harmonic, at Γ and transverse, with each degenerate set given once. Stability away from Γ wasn't calculated.", "The values leave out spin–orbit coupling.", "The remaining notes are on the crystal's structure and ground state.", "Tm is calculated as trivalent, with its 4f electrons held in the core, so their moment and levels are left out. Its PAW file is pslibrary's, regenerated with an added f projector that was set by agreement with VASP.", "Tm's empty 4f level may really lie below the conduction band, and narrow the gap.", "The gap in r²SCAN is usually too narrow, unless a real 4f level lies inside it.", "The ground state's values with spin–orbit coupling are our DFT code's without it, plus the changes that VASP finds in r²SCAN, since our DFT code can't add it with our PAW files that hold 4f electrons in the core."], "caution": "The crystal's structure or ground state is in some doubt; see the notes after the results.", "values": {"static_permittivity": 16.7, "electronic_permittivity": 3.7, "ionic_permittivity": 13.0, "refractive_index": 1.92, "principal_refractive_indices": [1.92, 1.922, 1.928], "birefringence": 0.009, "reflectance_below_the_gap": 0.1, "electronic_polarisability_Å3_per_formula_unit": 15.6, "static_permittivity_tensor": [[15.4, 0, 0], [0, 17.5, 0], [0, 0, 17.1]], "electronic_permittivity_tensor": [[3.72, 0, 0], [0, 3.7, 0], [0, 0, 3.68]], "born_charges_e": [{"site": "Sr", "mean": 2.48, "tensor": [[2.53, -0.1, -0.01], [-0.1, 2.47, 0.01], [0, 0.01, 2.45]]}, {"site": "Tm", "mean": 4.08, "tensor": [[4.1, -0.19, 0.3], [0.12, 4.06, 0.05], [-0.21, 0.09, 4.08]]}, {"site": "Sb", "mean": 4.8, "tensor": [[4.79, -0.13, -0.21], [0.07, 4.81, -0.05], [0.13, -0.07, 4.81]]}, {"site": "O1", "mean": -2.31, "tensor": [[-1.92, -0.04, -0.06], [-0.07, -1.78, 0.02], [-0.01, 0, -3.23]]}, {"site": "O2", "mean": -2.31, "tensor": [[-2.55, 0.7, 0], [0.68, -2.55, 0.05], [0.01, 0.01, -1.83]]}, {"site": "O3", "mean": -2.3, "tensor": [[-2.51, -0.66, 0.03], [-0.71, -2.57, 0.04], [0.03, 0.08, -1.83]]}], "infrared_active_frequencies_cm-1": [90, 93, 104, 114, 122, 131, 134, 139, 147, 187, 194, 196, 200, 200, 215, 254, 256, 273, 278, 306, 324, 330, 341, 350, 373, 388, 458, 610, 610, 614, 619, 621, 625], "permittivity_that_each_adds": [0.0, 0.15, 0.39, 0.58, 0.44, 0.0, 1.25, 0.99, 0.73, 0.55, 0.5, 1.42, 0.9, 1.22, 0.03, 0.0, 0.02, 0.05, 0.05, 0.18, 0.05, 0.77, 0.84, 0.97, 0.02, 0.01, 0.01, 0.02, 0.02, 0.27, 0.28, 0.02, 0.26], "other_optical_frequencies_cm-1": [93, 112, 113, 130, 130, 134, 145, 159, 168, 221, 240, 269, 337, 365, 396, 407, 413, 440, 580, 582, 583, 712, 744, 759], "highest_polar_longitudinal_frequency_cm-1": 726}, "measured": ["Measured on Sr2TmSbO6 (tetragonal): static permittivity 11.4 (at 1 MHz)."], "structure": {"cell": {"a": 5.784, "b": 5.813, "c": 10.011, "beta": 125.12}, "sites": [["Sr", "4e", 0.2569, 0.0285, 0.7505], ["Tm", "2a", 0, 0, 0], ["Sb", "2d", 0.5, 0, 0.5], ["O", "4e", 0.1926, 0.016, 0.2626], ["O", "4e", 0.2664, 0.7059, 0.0363], ["O", "4e", 0.3343, 0.2286, 0.0377]], "relaxed_in": "r²SCAN", "starting_structure": "a calculated one from the Open Quantum Materials Database"}, "ground_state": {"method": "r²SCAN", "program": "our DFT code", "energy_above_hull_meV_per_atom": 0, "magnetic_order_without_4f_moments": "none"}, "notes_on_the_results": {"notes": ["Of the 13.0 that the ions add to the mean permittivity, 1.42 comes from the vibration at 196 cm⁻¹ (kinetic energy 47% Tm, 30% O and 23% Sb), 1.25 from that at 134 cm⁻¹ (64% Sr and 18% Tm) and 1.22 from that at 200 cm⁻¹ (38% Tm, 34% O and 18% Sb). The lowest vibration that adds 0.1 or more is at 93 cm⁻¹ (48% Sr and 46% Tm), and adds 0.15. The polar vibrations' mean frequency, weighted by what each adds and taken over inverse squares, is 174 cm⁻¹.", "The lowest optical vibration's kinetic energy is 46% Sr, 32% Tm, 11% O and 10% Sb, and the highest one's 100% O.", "The structure's symmetry forbids piezoelectricity.", "The remaining notes are on the crystal's structure and ground state.", "Learned potentials relaxed some other structures of this formula and put them higher, and DFT didn't calculate them, so one may still be lower."]}, "run_times": {"this_property": ["Our DFT code, r²SCAN DFPT Γ-point phonons, permittivity and Born charges with their ground state (20 atoms, 36 k-points, 144-point k-mesh for the field's response in a reduced basis): 7.7 min on 16 vCPUs (AMD EPYC)."]}}